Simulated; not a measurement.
{"formula": "MgSnF4", "space_group": "C2", "property": "effective masses", "method": {"name": "r²SCAN+rVV10 without spin–orbit coupling or phonons, as the bare bands' conductivity masses, averaged over each edge's carriers at 300 K", "program": "The DFT code and BoltzTraP2 26.3.1", "known_error": "In our tests against HSE06 with spin–orbit coupling, r²SCAN's mean masses were 8% off for the electrons of 12 semiconductors and 13% off for the holes of nine, which were mostly too light."}, "notes": ["The layers lie in the bc plane.", "By the lengths of its bonds it only just counts as layered, so the mass within its layers needn't be that of separate sheets.", "A carrier's mass is the harmonic mean over directions.", "The distance to the next band is the least at one k-point, among the states within 0.1 eV of the edge.", "Spin–orbit coupling on its heavy atoms can change the masses markedly.", "Values are capped at 50 mₑ. A heavier mass is only rough, and the interpolation's noise can make it far too light.", "Coordinates of k are in the reciprocal axes of the conventional cell.", "The remaining notes are on the crystal's structure and ground state.", "The gap of a halide in r²SCAN+rVV10 is typically 25 to 35% too narrow, by our tests."], "caution": "The crystal's structure or ground state is in some doubt; see the notes after the results.", "structure": {"cell": {"a": 13.095, "b": 5.43, "c": 4.891, "beta": 108.88}, "sites": [["Mg", "2a", 0, 0, 0], ["Mg", "2b", 0, 0.4643, 0.5], ["Sn", "4c", 0.2081, 0.8578, 0.7336], ["F", "4c", 0.0532, 0.7401, 0.7919], ["F", "4c", 0.0644, 0.2241, 0.795], ["F", "4c", 0.1385, 0.0166, 0.327], ["F", "4c", 0.1497, 0.538, 0.476]], "relaxed_in": "r²SCAN+rVV10", "starting_structure": "a calculated one from the Materials Project"}, "values": {"electron_mass_mₑ": 1.3, "electron_masses_by_direction_mₑ": {"along b": 0.62, "along c": 1.4, "normal to the bc plane": "over 50"}, "electron_mass_within_layers_mₑ": 0.87, "electron_density_of_states_mass_mₑ": 5.2, "effective_density_of_conduction_states_at_300_K_per_cm3": 3e+20, "conduction_bottom_at": "near k = (0.1, 0.3, −0.51)", "distance_to_the_next_conduction_band_eV": 0.52, "hole_mass_mₑ": 1.6, "hole_masses_by_direction_mₑ": {"along b": 0.69, "at 5° from c": 2.3, "at 5° from the normal to the bc plane": 26}, "hole_mass_within_layers_mₑ": 1.1, "hole_density_of_states_mass_mₑ": 3.1, "effective_density_of_valence_states_at_300_K_per_cm3": 1.3e+20, "valence_top_at": "Γ", "distance_to_the_next_valence_band_eV": 1.34}, "ground_state": {"method": "r²SCAN+rVV10", "program": "dft", "energy_above_hull_meV_per_atom": 45, "magnetic_order": "none"}, "notes_on_the_results": {"notes": ["Electrons, whose edge lies at a point near k = (0.1, 0.3, −0.51): 0.62 mₑ along b, 1.43 along c and 83 normal to the bc plane, with a harmonic mean of 1.29. Within the layers the mass runs from 0.62 mₑ along b to 1.43 along c, with a harmonic mean of 0.87. Their density-of-states mass, with all bands and valleys, is 5.21 mₑ. At the edge's own wavevector, the next band lies 1.00 eV higher. Among the states within 0.1 eV of the edge, that vertical distance falls to about 0.52 eV.", "The remaining notes are on the crystal's structure and ground state.", "Another structure of this formula, one from Alexandria in space group P-1, lies 23 meV per atom below the crystal."]}, "run_times": {"this_property": ["r²SCAN+rVV10 single point with band energies, 5 runs (12 atoms, 60 k-points): from 7 s (bands at 95 k-points) to 35 s (bands at 320 k-points) on 16 vCPUs, summing to 86 s.", "r²SCAN+rVV10 single point with band energies (12 atoms, 60 k-points, bands at 1 k-point): 14 s on 4 vCPUs (Intel Xeon).", "BoltzTraP2, band interpolation and Boltzmann transport (12 atoms, 3 bands, 614 irreducible k-points): 8 s on 4 vCPUs (AMD EPYC).", "Together these used 24 vCPU-minutes."]}}